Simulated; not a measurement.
{"property": "binding energies and charge levels of a defect pair", "host": "bixbyite Sc₂O₃", "formula": "Sc2O3", "space_group": "Ia-3", "defect": "Mg on a site of Sc next to Zr on a site of Sc", "symbol": "Mg_Sc–Zr_Sc", "method": "The defects' values and the gaps are calculated by DFT, and not measured. The main ones are the hybrid HSE06's, with PBE0's and r²SCAN's beside them where those were obtained. The program is the DFT code, a plane-wave PAW code, at 420 eV, with one mean-value k-point in each supercell. In every functional the cell is held at r²SCAN's lattice, and the host's sites and the distances between them are r²SCAN's. At each charge r²SCAN relaxed many starts in the small cell (sites, bonds made or broken, spins and random moves), and the best of those in the main cell. HSE06 then relaxed the best few at the charges that might be stable, with further starts where a carrier might settle on one atom. PBE0, whose gap is wider, relaxed HSE06's lowest states again. Charged cells have Kumagai and Oba's correction (Phys. Rev. B 89, 195205), by our own code, with the static permittivity. Band edges are the perfect crystal's in the same functional, a hybrid's from a coarse mesh plus r²SCAN's change to a fine one, and they aren't shifted to the measured gap. As a check of the size, r²SCAN's lowest structures were relaxed again in the large cell. There is no spin–orbit coupling, dispersion term or vibrational energy. Each run's spin is collinear and fixed. Open shells with no net spin were tried only on dangling bonds in a covalent crystal, or where some moments had turned over by themselves. Holes on separate anions were mostly tried only with parallel spins, so their net spin is undecided.", "known_error": "Against 60 measured levels of pairs, most of them in Si and none a deep one in an oxide, this method's HSE06 missed by 0.09 eV on average and by at most 0.42, so close levels or spins may be in the wrong order, and 14 of the 60 came out metastable or at or beyond a band's edge. Against 18 measured binding energies HSE06 missed by 0.21 eV on average and by at most 0.74, nearly always binding too strongly. Other functionals' values weren't checked against measurements. Levels in wide-gap oxides and nitrides are probably less sure, since they move with the share of exact exchange. The large cell moved about 95% of r²SCAN's levels and bindings by 0.09 eV or less, though it tends to move a layered host's further. Searching 61 defects again, with three times the random moves, found a lower state in HSE06 for 5 of them, by 0.2 to 0.5 eV, and at 7 of 183 stable charges.", "definitions": "The two parts are nearest neighbours of their kinds of site, and an interstitial lies beside its partner or on an atom beside it. A binding energy is the separate parts' energy less the pair's, so it's positive where they attract. At a fixed charge the parts share it in the cheapest way that their counted states allow, which may leave a hole (h⁺) or an electron (e⁻) to the crystal. At a given Fermi level each has its own stable charge, and electrons come and go at that level. A neutral defect is the lowest of its neutral state and its charged ones with their carriers given to the crystal, at the band's edge or self-trapped. Each charge has the lowest sites, shape and spin that were found for it, so a level may join states on unlike sites. Levels are thermodynamic. Stable charges, structures and unlabelled values are HSE06's. A level at or just beyond an edge is of a localised state, and may lie inside the real gap, above all where HSE06's is too narrow. Another functional's values are for the same charges, from its own valence band, and may lie outside its own gap. They're left out where no such state was obtained in it, or its lowest isn't counted. A state isn't counted if a carrier has over 30% of its weight spread on the far half of the atoms, so shallow, hydrogen-like levels are missing, and such a donor or acceptor shows as charged across the gap. Nor is one in which the host breaks down at an extreme charge, by joining its anions with more holes than the parts bring or by further atoms leaving their sites, though most that have a milder charge's shape do count, as do most pairs with v_O at +2. Such states weren't searched in full. A state's energy is its cell's less the perfect cell's, with its electrons exchanged at the valence band's top and no reservoir for its atoms. Its nearest atoms are in Å from its middle. An atom's moment is the spin in its share of the cell, which can be a neighbour's dangling bond's. A small v is a vacancy.", "notes_with_values_in_HSE06_unless_they_name_another_method": ["Some of these results are doubtful; see the notes after them."], "band_gap_eV": {"HSE06": 5.7, "PBE0": 6.45, "r2SCAN": 4.44}, "binding_energies": {"at_fixed_charge": [{"reaction": "Mg_Sc(0) + Zr_Sc(+1) → Mg_Sc–Zr_Sc(+1)", "binding_eV": {"HSE06": 0.1, "PBE0": 0.1}}, {"reaction": "Mg_Sc(-1) + Zr_Sc(+1) → Mg_Sc–Zr_Sc(0)", "binding_eV": {"HSE06": 0.33, "PBE0": 0.33, "r2SCAN": 0.32, "r2SCAN_in_the_large_cell": 0.32}}, {"reaction": "Mg_Sc(-1) + Zr_Sc(-1) → Mg_Sc–Zr_Sc(-2)", "binding_eV": {"HSE06": -0.09, "PBE0": -0.09, "r2SCAN": -0.08, "r2SCAN_in_the_large_cell": -0.08}}], "by_fermi_level_in_HSE06": [{"fermi_level": "the host's own trapped hole's", "reaction": "Mg_Sc(+1) + Zr_Sc(+1) + e⁻ → Mg_Sc–Zr_Sc(+1)", "binding_eV": {"HSE06": -0.22}}, {"fermi_level": "mid-gap", "reaction": "Mg_Sc(-1) + Zr_Sc(+1) → Mg_Sc–Zr_Sc(0)", "binding_eV": {"HSE06": 0.33}}, {"fermi_level": "the conduction band's bottom", "reaction": "Mg_Sc(-1) + Zr_Sc(-1) → Mg_Sc–Zr_Sc(-2)", "binding_eV": {"HSE06": -0.09}}], "between_neutral_defects_in_HSE06": {"binding_eV": {"HSE06": 4.86}, "with_their_carriers_in_the_crystal": []}}, "stable_charges_in_HSE06": [1, 0, -2], "charge_transition_levels": [{"transition": "(+1/0)", "above_valence_band_eV": {"HSE06": 0.47, "PBE0": 0.85}, "below_conduction_band_in_HSE06_eV": 5.23}, {"transition": "(0/-2)", "above_valence_band_eV": {"HSE06": 5.42, "PBE0": 5.81, "r2SCAN": 4.58, "r2SCAN_in_the_large_cell": 4.57}, "below_conduction_band_in_HSE06_eV": 0.27}], "levels_of_metastable_charges_between": [{"transition": "(0/-1)", "above_valence_band_eV": {"HSE06": 5.45, "PBE0": 5.84, "r2SCAN": 4.59, "r2SCAN_in_the_large_cell": 4.57}, "below_conduction_band_in_HSE06_eV": 0.25}, {"transition": "(-1/-2)", "above_valence_band_eV": {"HSE06": 5.39, "PBE0": 5.78, "r2SCAN": 4.58, "r2SCAN_in_the_large_cell": 4.57}, "below_conduction_band_in_HSE06_eV": 0.3}], "parts_alone": {"Mg_Sc": {"stable_charges_in_HSE06": [1, 0, -1], "charge_transition_levels": [{"transition": "(+1/0)", "above_valence_band_eV": {"HSE06": 0.51, "PBE0": 0.88}, "below_conduction_band_in_HSE06_eV": 5.19}, {"transition": "(0/-1)", "above_valence_band_eV": {"HSE06": 0.71, "PBE0": 1.08}, "below_conduction_band_in_HSE06_eV": 4.99}]}, "Zr_Sc": {"stable_charges_in_HSE06": [1, -1], "charge_transition_levels": [{"transition": "(+1/-1)", "above_valence_band_eV": {"HSE06": 5.21, "PBE0": 5.6, "r2SCAN": 4.38, "r2SCAN_in_the_large_cell": 4.37}, "below_conduction_band_in_HSE06_eV": 0.48}], "levels_of_metastable_charges_between": [{"transition": "(+1/0)", "above_valence_band_eV": {"HSE06": 5.24, "PBE0": 5.62, "r2SCAN": 4.38, "r2SCAN_in_the_large_cell": 4.37}, "below_conduction_band_in_HSE06_eV": 0.46}, {"transition": "(0/-1)", "above_valence_band_eV": {"HSE06": 5.19, "PBE0": 5.57, "r2SCAN": 4.38, "r2SCAN_in_the_large_cell": 4.37}, "below_conduction_band_in_HSE06_eV": 0.51}]}}, "states": [{"method": "HSE06", "charge": 1, "stable_for_fermi_levels_eV": [0.0, 0.47], "net_spin_μB": 1, "structure": "One Zr lies on a 6-fold site of Sc, with 6 O at 2.04 to 2.17 Å. One Mg lies on a 6-fold site of Sc, with 6 O at 1.97 to 2.55 Å. Those two atoms are 3.26 Å apart. Its largest moments, in μB, are 0.77 on O.", "energy_eV": {"HSE06": -1836.076}, "of_which_Kumagai_Oba_correction_eV": 0.084, "nearest_atoms": ["Zr 1.18 0.22 1.11", "Mg -1.18 -0.22 -1.11", "O -0.26 -1.23 -2.53", "O -2.21 0.96 -2.40", "O 0.19 -1.31 0.19", "O 2.68 0.92 -0.15", "O -0.29 0.94 2.40", "O 2.27 -1.28 2.06", "O -2.54 -1.58 -0.26", "O 0.00 1.38 -0.25", "O 2.36 1.37 2.51", "O -2.83 1.13 0.29"], "next_state_found": {"method": "HSE06", "higher_by_eV": {"HSE06": 0.04}, "net_spin_μB": 1, "structure": "One Zr lies on a 6-fold site of Sc, with 6 O at 2.05 to 2.14 Å. One Mg lies on a 6-fold site of Sc, with 6 O at 2.00 to 2.53 Å. Those two atoms are 3.62 Å apart. Its largest moments, in μB, are 0.78 on O."}}, {"method": "HSE06", "charge": 0, "stable_for_fermi_levels_eV": [0.47, 5.42], "net_spin_μB": 0, "structure": "One Mg lies on a 6-fold site of Sc, with 6 O at 2.10 to 2.19 Å. One Zr lies on a 6-fold site of Sc, with 6 O at 2.04 to 2.15 Å. Those two atoms are 3.24 Å apart.", "energy_eV": {"HSE06": -1835.605}, "of_which_Kumagai_Oba_correction_eV": 0, "nearest_atoms": ["Mg -1.05 0.00 1.23", "Zr 1.05 0.00 -1.23", "O 0.39 1.29 0.22", "O 2.60 -0.91 -0.20", "O 2.59 0.92 -2.32", "O 0.38 -1.27 -2.76", "O -2.43 -1.30 2.16", "O -0.05 -1.40 -0.11", "O -1.98 1.40 2.50", "O 0.28 -0.96 2.59", "O -2.31 0.96 -0.20", "O -0.08 1.38 -2.43"], "next_state_found": {"method": "HSE06", "higher_by_eV": {"HSE06": 0.06}, "net_spin_μB": 0, "structure": "One Zr lies on a 6-fold site of Sc, with 6 O at 2.04 to 2.17 Å. One Mg lies on a 6-fold site of Sc, with 6 O at 2.11 to 2.17 Å. Those two atoms are 3.75 Å apart."}}, {"method": "HSE06", "charge": -1, "stable_for_fermi_levels_eV": null, "net_spin_μB": 1, "structure": "One Mg lies on a 6-fold site of Sc, with 6 O at 2.06 to 2.18 Å. One Zr lies on a 6-fold site of Sc, with 6 O at 2.06 to 2.25 Å. Those two atoms are 3.23 Å apart. Its largest moments, in μB, are 0.27 on Zr.", "energy_eV": {"HSE06": -1830.155}, "of_which_Kumagai_Oba_correction_eV": 0.101}, {"method": "HSE06", "charge": -2, "stable_for_fermi_levels_eV": [5.42, 5.7], "net_spin_μB": 0, "structure": "One Mg lies on a 6-fold site of Sc, with 6 O at 2.03 to 2.19 Å. One Zr lies on a 6-fold site of Sc, with 6 O at 2.06 to 2.41 Å. Those two atoms are 3.23 Å apart.", "energy_eV": {"HSE06": -1824.761}, "of_which_Kumagai_Oba_correction_eV": 0.389, "nearest_atoms": ["Mg -1.12 -0.10 1.16", "Zr 1.12 0.10 -1.16", "O 0.16 1.21 0.28", "O -2.46 -1.39 2.08", "O 2.57 -1.12 -0.30", "O 2.54 0.73 -2.58", "O -2.05 1.32 2.43", "O -0.10 1.32 -2.46", "O 0.24 -1.07 2.54", "O -0.07 -1.45 -0.17", "O -2.42 0.89 -0.29", "O 0.33 -1.38 -2.89"], "next_state_found": {"method": "HSE06", "higher_by_eV": {"HSE06": 0.02}, "net_spin_μB": 0, "structure": "One Mg lies on a 6-fold site of Sc, with 6 O at 2.13 to 2.21 Å. One Zr lies on a 6-fold site of Sc, with 6 O at 2.08 to 2.31 Å. Those two atoms are 3.37 Å apart."}}, {"method": "HSE06", "charge": -3, "stable_for_fermi_levels_eV": null, "net_spin_μB": 1, "structure": "One Mg lies on a 6-fold site of Sc, with 6 O at 2.07 to 2.23 Å. One Zr lies on a 6-fold site of Sc, with 6 O at 2.09 to 2.25 Å. Those two atoms are 3.91 Å apart. No atom near it has a moment of 0.1 μB.", "energy_eV": {"HSE06": -1818.609}, "of_which_Kumagai_Oba_correction_eV": 0.769}, {"method": "HSE06", "charge": -4, "stable_for_fermi_levels_eV": null, "net_spin_μB": 0, "structure": "One Mg lies on a 6-fold site of Sc, with 6 O at 1.99 to 2.18 Å. One Zr lies 0.39 Å from a 6-fold site of Sc, with 6 O at 2.02 to 2.61 Å. Those two atoms are 3.81 Å apart.", "energy_eV": {"HSE06": -1812.546}, "of_which_Kumagai_Oba_correction_eV": 1.477}, {"method": "HSE06", "charge": -6, "stable_for_fermi_levels_eV": null, "net_spin_μB": 0, "structure": "One Mg lies on a 6-fold site of Sc, with 6 O at 2.06 to 2.29 Å. One Zr lies 0.39 Å from a 6-fold site of Sc, with 6 O at 2.03 to 2.64 Å. Those two atoms are 3.85 Å apart. Of the host's other atoms, these have drawn together: Sc–Sc from 3.75 to 3.15 Å, Sc–Sc from 3.75 to 3.15 Å and Sc–Sc from 3.75 to 3.15 Å.", "energy_eV": {"HSE06": -1800.222}, "of_which_Kumagai_Oba_correction_eV": 3.191}], "search": {"charges_tried": [-6, -5, -4, -3, -2, -1, 0, 1, 2], "r2SCAN_relaxations_in_the_small_cell": 494, "r2SCAN_relaxations_in_the_main_cell": 46, "HSE06_relaxations": 29}, "host_crystal": {"lattice": "relaxed in r²SCAN", "primitive_cell_Å": ["4.9176 4.9176 4.9176", "4.9176 -4.9176 -4.9176", "-4.9176 4.9176 -4.9176"], "atoms_Å": ["Sc 0.0000 0.0000 0.0000", "Sc 0.0000 4.9176 0.0000", "Sc 0.0000 0.0000 -4.9176", "Sc 4.9176 0.0000 0.0000", "Sc -2.1054 4.9176 -2.4588", "Sc 7.0231 0.0000 -2.4588", "Sc 2.1054 0.0000 -2.4588", "Sc 2.8122 4.9176 -2.4588", "Sc 2.4588 2.8122 0.0000", "Sc 2.4588 2.1054 -4.9176", "Sc 7.3764 2.1054 0.0000", "Sc -2.4588 2.8122 -4.9176", "Sc 0.0000 2.4588 -7.0231", "Sc 4.9176 2.4588 2.1054", "Sc 4.9176 2.4588 -2.8122", "Sc 0.0000 2.4588 -2.1054", "O 0.9392 1.3915 -3.6275", "O 3.9784 3.5261 -1.2901", "O -0.9392 3.5261 -3.6275", "O 5.8568 1.3915 -1.2901", "O 0.9392 8.4438 -1.2901", "O 3.9784 -3.5261 -3.6275", "O -0.9392 6.3091 -1.2901", "O 5.8568 -1.3915 -3.6275", "O 1.2901 5.8568 -3.5261", "O 3.6275 -0.9392 -1.3915", "O 1.2901 3.9784 -1.3915", "O 3.6275 0.9392 -3.5261", "O 3.6275 5.8568 3.5261", "O 1.2901 -0.9392 -8.4438", "O 3.6275 3.9784 1.3915", "O 1.2901 0.9392 -6.3091", "O 1.3915 6.2077 0.9392", "O 3.5261 -1.2901 -5.8568", "O 3.5261 6.2077 -0.9392", "O 1.3915 -1.2901 -3.9784", "O 3.5261 3.6275 -3.9784", "O 1.3915 1.2901 -0.9392", "O 1.3915 3.6275 -5.8568", "O 3.5261 1.2901 0.9392"], "static_permittivity_in_r2SCAN_xx_yy_zz": [15.6, 15.6, 15.6], "supercells": {"small": {"atoms": 80, "nearest_image_Å": 9.8}, "main": {"atoms": 160, "nearest_image_Å": 13.9, "matrix": [[1, 2, 1], [-2, -1, -1], [-1, 0, 1]], "k_point": [-0.02, -0.23, 0.5]}, "large": {"atoms": 320, "nearest_image_Å": 17}}}, "notes_on_the_results": {"notes_with_values_in_HSE06_unless_they_name_another_method": ["Mg_Sc–Zr_Sc(+2) has a state in which atoms of the host have joined or left their sites to take the further holes, which isn't counted. It would lie under the less positive charges for a Fermi level below 0.78 eV.", "Mg_Sc(+1) has a state in which atoms of the host have joined or left their sites to take the further holes, which isn't counted. It would lie under the less positive charges for a Fermi level below 1.00 eV. The state that is given lies 0.79 eV above it.", "Mg_Sc(+2) has a state in which atoms of the host have joined or left their sites to take the further holes, which isn't counted. It would lie under the less positive charges for a Fermi level below 0.77 eV.", "In HSE06 the host traps a hole by itself, 0.19 eV from the band's edge, so a further one that a defect holds no more than 0.05 eV deeper isn't counted."]}, "run_times": ["search of many r²SCAN relaxations, four at a time, in the small cell, 12 runs (80 atoms): 711 to 1,931 s each on 16 vCPUs (AMD EPYC).", "r²SCAN relaxation, in the main cell, 47 runs: 52 to 698 s each on 8 vCPUs (AMD EPYC, Intel Xeon).", "HSE06 band edges, in the primitive cell (40 atoms): 11 s on 32 vCPUs (AMD EPYC).", "r²SCAN band edges, in the primitive cell, 2 runs (40 atoms): 11 to 17 s each on 32 vCPUs (AMD EPYC).", "HSE06 relaxation, in the main cell, 30 runs: 6 to 47 s each on one H100.", "r²SCAN relaxation, in the large cell, 5 runs: 5 to 11 s each on one H100.", "PBE0 relaxation, in the main cell, 6 runs: 6 to 18 s each on one H100.", "PBE0 band edges, in the primitive cell (40 atoms): 13 s on 32 vCPUs (AMD EPYC)."]}